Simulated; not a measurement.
{"formula": "Ti3V3Au2", "space_group": "R32", "property": "magnetic ground state among collinear orders", "method": {"name": "r²SCAN", "program": "dft", "known_error": "On metals of V to Ni other than oxides and halides in our tests, it told rightly whether a magnet has a net moment or is an antiferromagnet in 82 of 96, made strong magnets' net moments 14% too large on average, and gave moments to 13 of 22 that have no magnetic order. Its competing phases and elements may have used any of our builds. Put on one zero, their energies agreed within 0.13 meV per atom in nine of ten, but about one magnetic run in fifty ended in another state."}, "notes": ["The moments are spins alone, and a site's is that within a sphere whose radius is about 0.4 of its atom's shortest bond.", "The values with spin–orbit coupling rest on a further run, with no atom moved and the spins started along c. All the others leave it out.", "Plain r²SCAN's moments in the antiferromagnetic metals that we tested were about right where the measured ones are large, but 1 to 2 μB too high where those are about 2 μB or less. Plain r²SCAN also gives moments, small or large, to many metals that have no magnetic order."], "caution": "Some of these results are doubtful; see the notes after them.", "values": {"magnetic_order": "antiferromagnetic", "kind_of_order_is_decided_in_this_method": true, "net_moment_μB_per_formula_unit": 0.0, "site_moments_μB": {"V": [1.48, -1.48]}, "with_spin_orbit": {"sizes_of_spin_moments_μB": {"V": 1.47}}, "without_it_on_the_same_k_points": {"sizes_of_spin_moments_μB": {"V": 1.48}}, "list_of_orders": [{"order": "the ground state's order (spins opposed in none of the V–V pairs at 2.92 Å and all at 3.10 Å)", "energy_meV_per_magnetic_atom": -66}, {"order": "spins opposed in 2/3 of the V–V pairs at 2.92 Å and 1/3 at 3.10 Å", "energy_meV_per_magnetic_atom": -64}, {"order": "spins opposed in 2/3 of the V–V pairs at 2.92 Å and all at 3.10 Å", "energy_meV_per_magnetic_atom": -52}, {"order": "spins opposed in 2/3 of the V–V pairs at 2.92 Å and 2/3 at 3.10 Å (1.1 μB on V)", "energy_meV_per_magnetic_atom": -41}, {"order": "parallel spins (0.7 μB on V)", "energy_meV_per_magnetic_atom": 0}]}, "structure": {"cell": {"a": 7.061, "c": 8.669}, "sites": [["Ti", "9d", 0.2573, 0, 0], ["V", "9e", 0.7578, 0, 0.5], ["Au", "6c", 0, 0, 0.2456]], "relaxed_in": "r²SCAN", "starting_structure": "a calculated one from the Open Quantum Materials Database"}, "ground_state": {"method": "r²SCAN", "program": "dft", "energy_above_hull_meV_per_atom": 0}, "notes_on_the_results": {"notes": ["By their coarse meshes of k-points, the list's energies can be several meV off.", "Spins are parallel out to 2.96 Å, and opposed in all of the V–V pairs at 3.10 Å. The spins form alternating (001) layers, 2.9 Å apart.", "This is the lowest state found from 11 collinear starts. The list's distances and energies, per V, are from rougher runs with fewer k-points, on the structure relaxed from parallel spins. With the two compared states relaxed and with the full k-points, this state lies 74 meV per V below parallel spins. The list leaves out further states, from −34 up.", "By our own fit to the orders' energies, the V–V pairs at 2.92 Å favour opposed spins, yet this order has them parallel. So a non-collinear order, which this search leaves out, may be lower."]}}